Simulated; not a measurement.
{"formula": "BaPt2Ga", "space_group": "R-3m", "property": "relaxed structure and formation energy", "method": {"name": "r²SCAN", "program": "our DFT code", "known_error": "On alloys and other crystals with few anions or none in our tests, it missed measured formation enthalpies by 0.05 eV per atom and volumes by 1.5% on average. Its competing phases and elements may have used any of our builds. Put on one zero, their energies agreed within 0.13 meV per atom in nine of ten, but about one magnetic run in fifty ended in another state."}, "notes": ["A learned potential took the relaxation's first steps, and DFT finished it. No distortion of lower symmetry was looked for, except any that an order of spins or orbitals brings, so the crystal may be unstable against one.", "The values with spin–orbit coupling rest on a further run, with no atom moved. All the others leave it out. In our tests on six compounds, our DFT code and VASP differed by 0.01 eV per atom on average in the coupling's effect on the formation energy.", "The hull is built from a list of measured and predicted phases of these elements, in the same method. Most of those were relaxed by a learned potential and then loosely by DFT, which in a few left the potential's cell as it was.", "In our tests the cohesive energies of 22 transition metals missed by 0.4 eV per atom on average, and a compound carries its elements' errors in proportion.", "The states at the Fermi level are averaged over about 0.1 eV.", "The formation energy is relative to bcc Ba, fcc Pt and α-Ga.", "Our list of phases has no other structure of this formula, so none was compared."], "structure": {"cell": {"a": 4.41, "c": 16.892}, "sites": [["Ba", "3a", 0, 0, 0], ["Pt", "6c", 0, 0, 0.1966], ["Ga", "3b", 0, 0, 0.5]], "relaxed_in": "r²SCAN", "before_relaxation": {"source": "a calculated one from the Alexandria database", "space_group": "R-3m", "cell": {"a": 4.434, "c": 17.087}, "sites": [["Ba", "3a", 0, 0, 0], ["Pt", "6c", 0, 0, 0.1986], ["Ga", "3b", 0, 0, 0.5]]}}, "values": {"formation_energy_eV_per_atom": -0.848, "energy_above_hull_meV_per_atom": 57, "cohesive_energy_eV_per_atom": 4.91, "band_gap_eV": 0.0, "states_at_fermi_level_per_eV_per_atom": 0.44, "unenhanced_sommerfeld_coefficient_mJ_per_K2_per_mol_of_atoms": 1.03, "density_g_per_cm3": 10.46, "volume_Å3_per_atom": 23.7, "magnetic_order": "none", "formation_energy_with_spin_orbit_eV_per_atom": -0.811, "band_gap_with_spin_orbit_eV": 0.0, "states_at_fermi_level_with_spin_orbit_per_eV_per_atom": 0.48, "dimensions_of_bonding": 3, "is_polar": false, "nearest_neighbours_Å": {"Pt–Ga": 2.6, "Ba–Pt": 3.32}, "neighbours": {"Ba": "8 Pt (2 at 3.32 and 6 at 3.44 Å) and 6 Ga at 3.80 Å", "Pt": "3 Ga at 2.60 Å, 3 Pt at 2.74 Å and 4 Ba (1 at 3.32 and 3 at 3.44 Å)", "Ga": "6 Pt at 2.60 Å and 6 Ba at 3.80 Å [icosahedron]"}, "lowest_mixture_of_other_formulas": [{"formula": "BaPt3Ga2", "space_group": "P6/mmm", "share_of_atoms": 0.375, "formation_energy_eV_per_atom": -0.895, "structure_is_from": "OQMD"}, {"formula": "Ba2Pt3", "space_group": "Cmce", "share_of_atoms": 0.312, "formation_energy_eV_per_atom": -0.903, "structure_is_from": "OQMD"}, {"formula": "BaPt2Ga2", "space_group": "P2_1/c", "share_of_atoms": 0.312, "formation_energy_eV_per_atom": -0.92, "structure_is_from": "the Materials Project"}], "energy_above_that_mixture_meV_per_atom": 57}, "notes_on_the_results": {"notes": ["No lower state came from starting with parallel spins."]}, "run_times": {"relaxation_and_ground_state": ["The learned potential PET-MAD, first guess at the structure, which DFT may not use (4 atoms): 7 s on 4 vCPUs (Intel Xeon).", "Our DFT code, r²SCAN single point, 4 runs (4 atoms): from 3 s (320 k-points, light settings) to 5 s (320 k-points, spin-polarised, light settings) on 4 vCPUs (AMD EPYC), summing to 17 s.", "Our DFT code, r²SCAN relaxation (4 atoms, 500 k-points, 5 steps): 9 s on 4 vCPUs (Intel Xeon).", "Our DFT code, r²SCAN relaxation (4 atoms, 2,560 k-points, 6 steps): 21 s on 16 vCPUs (Intel Xeon).", "Our DFT code, r²SCAN single point with band energies (4 atoms, 675 k-points, bands at 264 k-points): 12 s on 4 vCPUs (AMD EPYC).", "Our DFT code, r²SCAN single point with density of states (4 atoms, 1,568 k-points): 12 s on 4 vCPUs (AMD EPYC).", "Our DFT code, r²SCAN+SOC single point with density of states (4 atoms, 1,568 k-points): 25 s on 16 vCPUs (Intel Xeon).", "Together these used 16 vCPU-minutes."]}}